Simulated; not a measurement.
{"formula": "Ca3SbBO3", "space_group": "P6_3/mmc", "property": "effective masses", "method": {"name": "r²SCAN without spin–orbit coupling or phonons, as the bare bands' conductivity masses, averaged over each edge's carriers at 300 K", "program": "The DFT code and BoltzTraP2 26.3.1", "known_error": "In our tests against HSE06 with spin–orbit coupling, r²SCAN's mean masses were 8% off for the electrons of 12 semiconductors and 13% off for the holes of nine, which were mostly too light."}, "notes": ["A carrier's mass is the harmonic mean over directions.", "The distance to the next band is the least at one k-point, among the states within 0.1 eV of the edge.", "Spin–orbit coupling on its heavy atoms can change the masses markedly.", "The remaining notes are on the crystal's structure and ground state.", "The gap in r²SCAN is typically 20 to 30% too narrow, by our tests.", "With spin–orbit coupling a gap in r²SCAN is usually too narrow, so it needn't be nearer the real one than the gap without."], "values": {"electron_mass_mₑ": 0.77, "electron_masses_by_direction_mₑ": {"in the ab plane": 0.59, "along c": 1.9}, "electron_density_of_states_mass_mₑ": 1.8, "effective_density_of_conduction_states_at_300_K_per_cm3": 6.3e+19, "conduction_bottom_at": "M", "distance_to_the_next_conduction_band_eV": 0.03, "hole_mass_mₑ": 1.6, "hole_masses_by_direction_mₑ": {"in the ab plane": 1.4, "along c": 2.4}, "hole_density_of_states_mass_mₑ": 2.5, "effective_density_of_valence_states_at_300_K_per_cm3": 1e+20, "valence_top_at": "Γ", "distance_to_the_next_valence_band_eV": 0.0}, "structure": {"cell": {"a": 5.132, "c": 12.781}, "sites": [["Ca", "2b", 0, 0, 0.25], ["Ca", "4f", "1/3", "2/3", 0.6135], ["Sb", "2a", 0, 0, 0], ["B", "2c", "1/3", "2/3", 0.25], ["O", "6h", 0.4879, 0.9758, 0.25]], "relaxed_in": "r²SCAN", "starting_structure": "a calculated one, made by putting other elements into a structure from the Materials Project or the Crystallography Open Database and relaxing it with the learned potential PET-OMat"}, "ground_state": {"method": "r²SCAN", "program": "dft", "energy_above_hull_meV_per_atom": 0, "magnetic_order": "none"}, "notes_on_the_results": {"notes": ["Two bands meet at the valence top."]}, "run_times": {"this_property": ["r²SCAN single point with band energies (16 atoms, 50 k-points, bands at 30 k-points): 12 s on 4 vCPUs (AMD EPYC).", "r²SCAN single point with band energies, 4 runs (16 atoms, 50 k-points): from 10 s (bands at 140 k-points) to 18 s (bands at 320 k-points) on 16 vCPUs (AMD EPYC), summing to 54 s.", "BoltzTraP2, band interpolation and Boltzmann transport (16 atoms, 6 bands, 256 irreducible k-points): 5 s on 4 vCPUs (Intel Xeon).", "Together these used 16 vCPU-minutes."]}}